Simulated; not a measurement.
{"formula": "CeYCl3", "space_group": "C2/m", "property": "magnetic ground state among collinear orders", "method": {"name": "r²SCAN+U (U = 1 eV on Ce)", "program": "dft", "known_error": "On oxides and halides of Ce and uranium we have tested it on only two measured magnets, which are too few to give its error."}, "notes": ["The moments are spins alone, and a site's is that within a sphere whose radius is about 0.4 of its atom's shortest bond.", "In our tests on UO₂, CeO₂ and CeF₃, the gap in r²SCAN+U was about 1 to 3 eV too narrow (against the measured gaps in Chen and Kaltsoyannis, J. Phys. Chem. C 126, 11426, 2022; Lukens et al., Chemical Science, 2023; and Itoh et al., Journal of Luminescence, 2009)."], "caution": "Some of these results are doubtful; see the notes after them.", "structure": {"cell": {"a": 15.338, "b": 3.955, "c": 10.522, "beta": 117.01}, "sites": [["Ce", "4i", 0.1379, 0, 0.2941], ["Y", "4i", 0.4092, 0, 0.0482], ["Cl", "4i", 0.0579, 0, 0.7516], ["Cl", "4i", 0.2271, 0, 0.1108], ["Cl", "4i", 0.3469, 0, 0.4899]], "relaxed_in": "r²SCAN+U (U = 1 eV on Ce)", "starting_structure": "a calculated one from the Alexandria database"}, "values": {"magnetic_order": "antiferromagnetic", "kind_of_order_is_decided_in_this_method": true, "net_moment_μB_per_formula_unit": 0.0, "site_moments_μB": {"Ce": [1.06, -1.06]}, "list_of_orders": [{"order": "the ground state's order (spins opposed in all of the Ce–Ce pairs at 3.95 Å, half at 4.58 Å, all at 5.69 Å and all at 7.30 Å)", "energy_meV_per_magnetic_atom": -5.4}, {"order": "spins opposed in all of the Ce–Ce pairs at 3.95 Å, half at 4.58 Å, all at 5.69 Å and none at 7.30 Å", "energy_meV_per_magnetic_atom": -5.4}, {"order": "spins opposed in all of the Ce–Ce pairs at 3.95 Å, half at 4.58 Å, none at 5.69 Å and none at 7.30 Å", "energy_meV_per_magnetic_atom": -3.7}, {"order": "spins opposed in all of the Ce–Ce pairs at 3.95 Å, half at 4.58 Å, none at 5.69 Å and all at 7.30 Å", "energy_meV_per_magnetic_atom": -3.6}, {"order": "parallel spins", "energy_meV_per_magnetic_atom": 0}]}, "ground_state": {"method": "r²SCAN+U", "program": "dft", "energy_above_hull_meV_per_atom": 24}, "notes_on_the_results": {"notes": ["By their coarse meshes of k-points, the list's energies can be several meV off.", "Spins are opposed in all of the Ce–Ce pairs at 3.95 Å and in half at 4.58 Å. The spins form (110) layers 1.1 to 2.8 Å apart, two up and two down.", "This is the lowest state found from 13 collinear starts. The list's distances and energies, per Ce, are from rougher runs with fewer k-points, on the structure relaxed from parallel spins. With the full k-points, and relaxed only where that promised a gain, this state lies 5.1 meV per Ce below parallel spins. Relaxing this order promised next to no gain, so its structure is the one to which the parallel start relaxed. The list leaves out further states, from −3.0 up.", "The electrons with a U may settle in several states, and this is the lowest that a search found in this cell. The moment on Ce is the spin alone, without the orbital moment, which opposes the spin and is usually larger. A run that starts from free atoms' orbitals, with high parallel spins, ends instead in another insulating state. That lies 28 meV per atom above the lowest state that a search of the orbitals finds, with both on a starting guess that a learned potential had relaxed and DFT hadn't."]}}